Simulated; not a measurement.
{"series": "As on P in InP", "what_changes": "the dopant's concentration, and with it the shape of its ordered array", "about": "These values are gathered from the members' own records, and the series may have further members that aren't given here. A pair of members is compared in the methods that have both. The methods disagree on it if two put it in opposite orders, each by more than any stated margin, and it's otherwise too close to tell if one is within that margin. Signs are counted likewise. A percentage is null where the mean size is within the margin. Agreement between methods doesn't show that they're right.", "quantities": [{"quantity": "free electrons for each dopant, with holes negative", "methods_and_checks": ["Plane-wave PAW calculations in VASP 6.6.1 (our patched build) of ordered supercells with the undoped lattice, on r²SCAN's structures (with rVV10 in a layered host), with no spin–orbit coupling. Our own script unfolds their bands onto the host's."], "members": [{"member": "1.56% of the P sites (3.1×10²⁰ cm⁻³)", "r²SCAN": 0.0, "TASK": 0.0, "LAK": 0.0}, {"member": "3.12% of the P sites (6.1×10²⁰ cm⁻³)", "HSE06": 0.0, "r²SCAN": 0.0, "TASK": 0.0, "LAK": 0.0}, {"member": "6.25% of the P sites (1.2×10²¹ cm⁻³)", "HSE06": 0.0, "r²SCAN": 0.0, "TASK": 0.0, "LAK": 0.0}], "agreement": {"margin": 0.15, "all methods": {"on_each_member's_sign": {"agree": 0, "disagree": 0, "too_close_to_tell": 3}, "on_each_pair's_order": {"agree": 0, "disagree": 0, "too_close_to_tell": 3}}, "TASK against r²SCAN": {"on_each_member's_sign": {"agree": 0, "disagree": 0, "too_close_to_tell": 3}, "on_each_pair's_order": {"agree": 0, "disagree": 0, "too_close_to_tell": 3}, "mean_difference": 0.0, "mean_absolute_difference_as_percent_of_the_mean_size": null, "mean_absolute_difference_in_changes_between_members_as_percent_of_their_mean_size": null}, "LAK against r²SCAN": {"on_each_member's_sign": {"agree": 0, "disagree": 0, "too_close_to_tell": 3}, "on_each_pair's_order": {"agree": 0, "disagree": 0, "too_close_to_tell": 3}, "mean_difference": 0.0, "mean_absolute_difference_as_percent_of_the_mean_size": null, "mean_absolute_difference_in_changes_between_members_as_percent_of_their_mean_size": null}, "HSE06 against r²SCAN": {"on_each_member's_sign": {"agree": 0, "disagree": 0, "too_close_to_tell": 2}, "on_each_pair's_order": {"agree": 0, "disagree": 0, "too_close_to_tell": 1}, "mean_difference": 0.0, "mean_absolute_difference_as_percent_of_the_mean_size": null, "mean_absolute_difference_in_changes_between_members_as_percent_of_their_mean_size": null}}}, {"quantity": "the gap between the cell's own filled and empty bands, at the undoped lattice, in eV", "methods_and_checks": ["Plane-wave PAW calculations in VASP 6.6.1 (our patched build) of ordered supercells with the undoped lattice, on r²SCAN's structures (with rVV10 in a layered host), with no spin–orbit coupling. Our own script unfolds their bands onto the host's. It's over the k-points that were run, and counts the dopant's own bands. It's negative where they overlap, and isn't given where the carriers are clearly free or a band is partly filled. "], "members": [{"member": "1.56% of the P sites (3.1×10²⁰ cm⁻³)", "r²SCAN": 1.069, "TASK": 1.804, "LAK": 1.59}, {"member": "3.12% of the P sites (6.1×10²⁰ cm⁻³)", "HSE06": 1.376, "r²SCAN": 1.061, "TASK": 1.794, "LAK": 1.582}, {"member": "6.25% of the P sites (1.2×10²¹ cm⁻³)", "HSE06": 1.356, "r²SCAN": 1.047, "TASK": 1.774, "LAK": 1.566}], "agreement": {"margin": 0.01, "all methods": {"on_each_member's_sign": {"agree": 3, "disagree": 0}, "on_each_pair's_order": {"agree": 2, "disagree": 0, "too_close_to_tell": 1}}, "TASK against r²SCAN": {"on_each_member's_sign": {"agree": 3, "disagree": 0}, "on_each_pair's_order": {"agree": 2, "disagree": 0, "too_close_to_tell": 1}, "mean_difference": 0.732, "mean_absolute_difference_as_percent_of_the_mean_size": 69.1, "mean_absolute_difference_in_changes_between_members_as_percent_of_their_mean_size": 36.4}, "LAK against r²SCAN": {"on_each_member's_sign": {"agree": 3, "disagree": 0}, "on_each_pair's_order": {"agree": 2, "disagree": 0, "too_close_to_tell": 1}, "mean_difference": 0.52, "mean_absolute_difference_as_percent_of_the_mean_size": 49.1, "mean_absolute_difference_in_changes_between_members_as_percent_of_their_mean_size": 9.1}, "HSE06 against r²SCAN": {"on_each_member's_sign": {"agree": 2, "disagree": 0}, "on_each_pair's_order": {"agree": 1, "disagree": 0}, "mean_difference": 0.312, "mean_absolute_difference_as_percent_of_the_mean_size": 29.6, "mean_absolute_difference_in_changes_between_members_as_percent_of_their_mean_size": 42.9}}}, {"quantity": "the change in the gap between the host's band edges, at the undoped lattice, in eV", "methods_and_checks": ["Plane-wave PAW calculations in VASP 6.6.1 (our patched build) of ordered supercells with the undoped lattice, on r²SCAN's structures (with rVV10 in a layered host), with no spin–orbit coupling. Our own script unfolds their bands onto the host's. None of these functionals has the carriers' dynamical screening, which narrows a real doped crystal's gap, and only the hybrid has part of their exchange. The gap's narrowing by carriers missed our check: for Si in β-Ga₂O₃ and Zn in GaAs, HSE06 gave only about 12% of that inferred from measurements, and the meta-GGAs about 5%. For 11 isovalent dopants in tetrahedral hosts and In₂O₃, HSE06's change of gap, with the lattice free, always had the measured sign, and a median error of 0.02 eV, or 18% (15 to 34% in the meta-GGAs). It missed our check on the differences between one host's dopants. The array's shape matters. For 147 dopants in two shapes of cell, scaled to one concentration, r²SCAN's change of gap differed by a median of 0.012 eV (28% of it), and for one in ten by over 0.04 eV, or more than its own size. The edges are the host's own, at Γ and at Γ, and each is the mean of any states that the dopant splits, at one k-point of the cell. Its own states, a split-off one or another valley may lie further into the gap."], "members": [{"member": "1.56% of the P sites (3.1×10²⁰ cm⁻³)", "r²SCAN": -0.008, "TASK": -0.011, "LAK": -0.009}, {"member": "3.12% of the P sites (6.1×10²⁰ cm⁻³)", "HSE06": -0.017, "r²SCAN": -0.015, "TASK": -0.02, "LAK": -0.017}, {"member": "6.25% of the P sites (1.2×10²¹ cm⁻³)", "HSE06": -0.032, "r²SCAN": -0.029, "TASK": -0.04, "LAK": -0.032}], "agreement": {"margin": 0.01, "all methods": {"on_each_member's_sign": {"agree": 2, "disagree": 0, "too_close_to_tell": 1}, "on_each_pair's_order": {"agree": 2, "disagree": 0, "too_close_to_tell": 1}}, "TASK against r²SCAN": {"on_each_member's_sign": {"agree": 2, "disagree": 0, "too_close_to_tell": 1}, "on_each_pair's_order": {"agree": 2, "disagree": 0, "too_close_to_tell": 1}, "mean_difference": -0.00633, "mean_absolute_difference_as_percent_of_the_mean_size": 36.5, "mean_absolute_difference_in_changes_between_members_as_percent_of_their_mean_size": 38.1}, "LAK against r²SCAN": {"on_each_member's_sign": {"agree": 2, "disagree": 0, "too_close_to_tell": 1}, "on_each_pair's_order": {"agree": 2, "disagree": 0, "too_close_to_tell": 1}, "mean_difference": -0.002, "mean_absolute_difference_as_percent_of_the_mean_size": 11.5, "mean_absolute_difference_in_changes_between_members_as_percent_of_their_mean_size": 9.5}, "HSE06 against r²SCAN": {"on_each_member's_sign": {"agree": 2, "disagree": 0}, "on_each_pair's_order": {"agree": 1, "disagree": 0}, "mean_difference": -0.0025, "mean_absolute_difference_as_percent_of_the_mean_size": 11.4, "mean_absolute_difference_in_changes_between_members_as_percent_of_their_mean_size": 7.1}}}, {"quantity": "the change in the gap once the lattice is free, in eV", "methods_and_checks": ["Plane-wave PAW calculations in VASP 6.6.1 (our patched build) of ordered supercells with the undoped lattice, on r²SCAN's structures (with rVV10 in a layered host), with no spin–orbit coupling. Our own script unfolds their bands onto the host's. None of these functionals has the carriers' dynamical screening, which narrows a real doped crystal's gap, and only the hybrid has part of their exchange. The gap's narrowing by carriers missed our check: for Si in β-Ga₂O₃ and Zn in GaAs, HSE06 gave only about 12% of that inferred from measurements, and the meta-GGAs about 5%. For 11 isovalent dopants in tetrahedral hosts and In₂O₃, HSE06's change of gap, with the lattice free, always had the measured sign, and a median error of 0.02 eV, or 18% (15 to 34% in the meta-GGAs). It missed our check on the differences between one host's dopants. The array's shape matters. For 147 dopants in two shapes of cell, scaled to one concentration, r²SCAN's change of gap differed by a median of 0.012 eV (28% of it), and for one in ten by over 0.04 eV, or more than its own size. The edges are the host's own, at Γ and at Γ, and each is the mean of any states that the dopant splits, at one k-point of the cell. Its own states, a split-off one or another valley may lie further into the gap. To that is added the undoped host's change of gap, in r²SCAN, under the strain that would free the doped cell."], "members": [{"member": "1.56% of the P sites (3.1×10²⁰ cm⁻³)", "r²SCAN": -0.017, "TASK": -0.02, "LAK": -0.018}, {"member": "3.12% of the P sites (6.1×10²⁰ cm⁻³)", "HSE06": -0.035, "r²SCAN": -0.033, "TASK": -0.038, "LAK": -0.034}, {"member": "6.25% of the P sites (1.2×10²¹ cm⁻³)", "HSE06": -0.068, "r²SCAN": -0.065, "TASK": -0.076, "LAK": -0.068}], "agreement": {"margin": 0.01, "all methods": {"on_each_member's_sign": {"agree": 3, "disagree": 0}, "on_each_pair's_order": {"agree": 3, "disagree": 0}}, "TASK against r²SCAN": {"on_each_member's_sign": {"agree": 3, "disagree": 0}, "on_each_pair's_order": {"agree": 3, "disagree": 0}, "mean_difference": -0.00633, "mean_absolute_difference_as_percent_of_the_mean_size": 16.5, "mean_absolute_difference_in_changes_between_members_as_percent_of_their_mean_size": 16.7}, "LAK against r²SCAN": {"on_each_member's_sign": {"agree": 3, "disagree": 0}, "on_each_pair's_order": {"agree": 3, "disagree": 0}, "mean_difference": -0.00167, "mean_absolute_difference_as_percent_of_the_mean_size": 4.3, "mean_absolute_difference_in_changes_between_members_as_percent_of_their_mean_size": 4.2}, "HSE06 against r²SCAN": {"on_each_member's_sign": {"agree": 2, "disagree": 0}, "on_each_pair's_order": {"agree": 1, "disagree": 0}, "mean_difference": -0.0025, "mean_absolute_difference_as_percent_of_the_mean_size": 5.1, "mean_absolute_difference_in_changes_between_members_as_percent_of_their_mean_size": 3.1}}}, {"quantity": "the lattice's mean linear strain over the dopants' density, in Å³", "methods_and_checks": ["r²SCAN in VASP 6.6.1 (our patched build): the stress of an ordered supercell, relaxed at the undoped lattice, over the host's stiffness. Against measured lattices, for 17 dopants in Si, Ge, diamond, GaAs, GaSb and two oxides, the median error in the strain over the dopants' density was 0.25 Å³, or 9%, with every sign right, which passed our check. In those oxides, Nb's in SrTiO₃ was 1% too large, and Sn's in In₂O₃ 37% too small. It has no layered host."], "members": [{"member": "1.56% of the P sites (3.1×10²⁰ cm⁻³)", "r²SCAN": 1.72}, {"member": "3.12% of the P sites (6.1×10²⁰ cm⁻³)", "r²SCAN": 1.65}, {"member": "6.25% of the P sites (1.2×10²¹ cm⁻³)", "r²SCAN": 1.67}]}]}